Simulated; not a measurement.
{"material": "amorphous SiO₂/largely crystalline HfO₂ with an oxide layer of 75% Pa and 25% Nb", "family": "dipole layers between amorphous silica and largely crystalline hafnia", "design": {"dopant": "Nb", "codopant": "Pa", "share": 75}, "added_cations_1e14_per_cm2": {"Nb": 1.81, "Pa": 5.44}, "method": "Learned potentials made this structure. NEP89 quenched the two films, and PET-MAD relaxed them, and then, with every mass set to 25 u, melted the middle of the stack at 5000 K, held it at 3200 K for 4.5 ps, cooled it to 1400 K in 9 ps and then to 100 K, and relaxed it. r²SCAN at 500 eV (PAW, Γ point, dipole correction) then relaxed it for up to 12 steps, towards 0.12 eV/Å. Atoms tagged 0 stayed where the potentials put them, and those tagged 2 moved as one body. The undoped stacks' and crystalline oxides' values were calculated beforehand in the DFT code, with the same PAW files. A threshold shift is the vacuum step of a blank, which is the same stack with a layer of HfO₂, less this stack's.", "check_against_measurements": "This method missed its check: for six elements, differences between mean shifts were 0.32 V off, where 0.25 was allowed and predicting no change gives 0.44. That supports a large change's direction, and not its size. The other quantities are unchecked. No measured shift was compared for Nb. No measured shift was compared for Pa.", "limits": "There is no silicon channel, gate metal or fixed charge, and the layer was put at the interface by hand. The potentials have no explicit long-range electrostatics. PET-MAD's energies favour large dipoles more than r²SCAN's do, so it probably exaggerates differences between layers. The slab's free faces can set its gap. The melt's height is fixed by an assumed volume for each oxide, which the added thickness mostly repeats.", "note": "This is one small glass. Its step scatters from glass to glass by 0.6 to 1.2 V, depending on the layer, so only the mean of many is a prediction. A state's shares are as the DFT code divides it among the atoms, and another division would give other shares.", "zero_of_the_shifts": "The blank only adds HfO₂ to HfO₂, which should shift nothing, yet its vacuum step lies 0.26 ± 0.05 V from that of the stack with no layer, for an unknown cause. So the zero of these shifts is unsure by about that much, and those from the blank were mostly more negative than the measured ones. This layer's mean shift is negative from the blank and positive from the stack with no layer, so the calculation doesn't show which way it moves a threshold.", "threshold_shift_of_all_cells_V": {"mean": -0.155, "standard_error": 0.06, "cells": 128, "mean_from_the_stack_with_no_layer": 0.11}, "r2SCAN": {"vacuum_step_hafnia_less_silica_eV": -2.111, "slab_gap_eV": 3.079, "highest_filled_state_shares": {"O": 0.93, "Si": 0.02, "Hf": 0.0, "Pa": 0.04, "Nb": 0.01}, "lowest_empty_state_shares": {"O": 0.1, "Si": 0.0, "Hf": 0.0, "Pa": 0.89, "Nb": 0.0}, "threshold_shift_V": 1.195, "largest_force_left_eV_per_angstrom": 0.119, "dopants": {"Nb": {"effective_coordination_number": 4.38, "oxygen_bond_angstrom": 1.918, "share_of_its_oxygens_on_Si": 0.1, "share_of_its_oxygens_on_Hf": 0.5}, "Pa": {"effective_coordination_number": 5.15, "oxygen_bond_angstrom": 2.163, "share_of_its_oxygens_on_Si": 0.22, "share_of_its_oxygens_on_Hf": 0.52}}, "Si_O_Si_bridges": 44, "oxygens_on_one_Si": 8, "O_O_bonds": 0}, "structure_from_the_learned_potentials": {"cell_angstrom": [10.5, 10.5, 30.0], "elements": "O O O O O O O O O O Si O O Si O Si O Si Si Si O O Si O Si Si O O O O O O O O O Si Si Si Si O O O O Si Si Si Si O O O O O O Si O Si Si Si O Si Si O O O Si O O O O O O O O O Hf O O Hf O O O O Hf Hf O Hf Hf O O O O O O O Hf Hf Hf O O O Hf O O O O Hf O O O O O Hf Hf O O O O Hf O O O Hf Hf O O Hf Hf O O O Hf O Hf O O Hf Hf O Hf O Hf O O O O Pa O O O O O O Pa O O Pa O O O Pa Pa O Nb O O O Pa O O O O Nb", "tags": "1111110101100110011011001100011111101000000011001010110101000101010000002122121222221111211211111221122111122212122222112121221122222111112122111111111111111111111111111111", "positions_angstrom": [[1.715, 4.652, 15.366], [8.522, 8.67, 12.854], [9.336, 10.158, 10.88], [1.294, 0.398, 10.074], [10.066, 4.756, 10.947], [6.831, 1.9, 17.515], [4.453, 9.65, 6.892], [5.803, 9.529, 12.999], [8.537, 1.467, 6.443], [8.745, 6.978, 10.839], [3.608, 5.144, 11.87], [7.376, 3.233, 5.13], [0.946, 4.693, 7.132], [3.958, 2.3, 12.401], [5.548, 10.458, 10.599], [6.876, 3.673, 9.053], [5.668, 2.308, 6.655], [4.962, 9.28, 11.614], [1.725, 1.936, 10.359], [7.638, 4.477, 6.171], [7.554, 4.684, 10.105], [6.953, 2.114, 9.581], [7.037, 1.801, 5.915], [3.736, 7.984, 8.95], [6.374, 0.482, 13.409], [10.353, 10.277, 9.656], [4.227, 7.091, 6.544], [0.634, 2.072, 6.723], [2.06, 8.692, 7.025], [0.273, 8.45, 15.267], [3.392, 9.243, 12.066], [1.912, 8.362, 17.223], [6.34, 0.73, 15.033], [0.746, 2.538, 11.494], [10.424, 4.058, 13.441], [10.15, 5.696, 7.155], [9.172, 4.804, 14.156], [1.544, 3.213, 7.461], [5.978, 0.838, 9.302], [6.539, 0.26, 5.538], [0.088, 8.867, 8.857], [5.784, 6.479, 8.52], [7.687, 3.846, 7.669], [4.573, 2.698, 7.781], [9.221, 7.298, 12.372], [4.782, 7.011, 9.72], [0.469, 8.68, 7.275], [9.09, 5.178, 6.03], [5.455, 7.9, 10.886], [5.279, 3.87, 8.695], [3.98, 5.82, 10.45], [10.352, 9.984, 6.5], [3.194, 1.832, 11.037], [9.106, 10.145, 12.494], [9.738, 0.863, 8.63], [0.585, 4.067, 11.968], [5.798, 6.813, 6.913], [8.946, 5.549, 10.129], [4.536, 1.378, 8.737], [9.944, 0.983, 7.029], [3.575, 8.362, 7.362], [1.527, 2.179, 20.145], [6.461, 5.6, 6.084], [4.456, 3.787, 12.035], [6.073, 9.755, 6.754], [5.373, 1.613, 12.814], [9.519, 5.755, 8.649], [6.605, 8.215, 6.602], [3.15, 3.108, 7.12], [6.627, 10.364, 8.17], [1.504, 2.949, 9.049], [10.481, 7.232, 6.758], [4.677, 1.524, 23.053], [0.743, 1.403, 16.085], [1.175, 8.246, 24.442], [1.172, 9.499, 22.859], [2.932, 2.179, 13.653], [6.423, 5.661, 23.342], [4.322, 10.151, 18.717], [1.177, 6.774, 23.055], [6.423, 4.286, 24.812], [8.171, 9.501, 22.86], [9.924, 5.663, 23.342], [4.676, 2.994, 24.444], [4.53, 1.931, 20.146], [0.984, 3.959, 20.707], [1.021, 9.846, 20.479], [9.73, 0.112, 21.195], [8.174, 6.777, 23.052], [5.028, 4.822, 19.081], [2.91, 0.014, 21.173], [1.177, 4.248, 22.862], [6.043, 8.516, 20.663], [7.128, 4.543, 16.786], [1.046, 6.678, 16.055], [10.242, 7.013, 19.55], [2.975, 1.64, 18.887], [2.926, 1.846, 24.87], [2.924, 4.287, 24.821], [6.641, 0.423, 21.222], [8.252, 4.799, 20.686], [9.92, 1.848, 24.87], [2.926, 7.098, 24.87], [6.332, 5.527, 21.215], [0.338, 7.536, 12.488], [5.789, 6.828, 19.619], [1.222, 7.935, 20.501], [6.424, 9.538, 24.818], [8.175, 1.529, 23.044], [4.674, 6.776, 23.051], [7.895, 7.967, 15.869], [9.922, 0.412, 23.343], [4.96, 3.779, 20.77], [6.423, 7.095, 24.869], [9.924, 7.097, 24.868], [4.68, 9.5, 22.857], [4.671, 4.249, 22.861], [2.924, 0.412, 23.342], [9.903, 9.104, 19.166], [1.73, 10.486, 18.55], [1.173, 1.524, 23.059], [3.078, 5.439, 18.723], [4.676, 8.245, 24.442], [9.744, 1.284, 18.322], [2.925, 9.538, 24.811], [8.174, 2.996, 24.438], [4.846, 10.17, 20.622], [8.552, 5.4, 18.848], [8.174, 4.253, 22.856], [6.429, 1.844, 24.867], [8.173, 8.246, 24.443], [9.923, 4.289, 24.814], [6.427, 0.409, 23.342], [3.014, 4.595, 20.851], [6.931, 3.173, 20.376], [8.199, 6.258, 16.986], [8.096, 9.276, 20.64], [8.431, 7.345, 20.477], [1.174, 2.997, 24.446], [4.829, 8.859, 16.361], [2.925, 5.659, 23.347], [9.919, 9.539, 24.815], [2.541, 9.99, 15.221], [1.084, 5.339, 19.182], [8.671, 6.031, 13.225], [2.357, 2.732, 15.668], [2.773, 3.415, 17.929], [9.642, 5.525, 15.555], [7.452, 10.118, 18.87], [10.08, 7.046, 17.514], [4.082, 5.994, 13.149], [2.999, 6.099, 16.858], [6.872, 9.435, 16.729], [5.546, 6.433, 15.495], [8.684, 10.435, 16.246], [6.515, 2.95, 15.762], [4.434, 3.886, 15.388], [2.448, 7.209, 14.64], [0.064, 10.365, 13.173], [0.064, 10.062, 16.941], [1.665, 8.929, 13.525], [3.913, 7.153, 19.378], [3.291, 9.63, 16.988], [6.778, 7.412, 18.025], [9.522, 3.196, 20.384], [7.916, 0.679, 12.913], [8.164, 1.758, 19.322], [2.016, 4.822, 11.93], [10.073, 5.542, 21.264], [3.488, 1.168, 16.86], [7.987, 3.716, 14.412], [3.998, 5.818, 15.074]]}, "structure_after_r2SCAN": {"cell_angstrom": [10.5, 10.5, 30.0], "elements": "O O O O O O O O O O Si O O Si O Si O Si Si Si O O Si O Si Si O O O O O O O O O Si Si Si Si O O O O Si Si Si Si O O O O O O Si O Si Si Si O Si Si O O O Si O O O O O O O O O Hf O O Hf O O O O Hf Hf O Hf Hf O O O O O O O Hf Hf Hf O O O Hf O O O O Hf O O O O O Hf Hf O O O O Hf O O O Hf Hf O O Hf Hf O O O Hf O Hf O O Hf Hf O Hf O Hf O O O O Pa O O O O O O Pa O O Pa O O O Pa Pa O Nb O O O Pa O O O O Nb", "tags": "1111110101100110011011001100011111101000000011001010110101000101010000002122121222221111211211111221122111122212122222112121221122222111112122111111111111111111111111111111", "positions_angstrom": [[1.966, 4.9, 15.346], [8.598, 8.719, 12.843], [9.369, 10.168, 10.86], [1.327, 0.392, 10.045], [10.052, 4.723, 10.966], [7.18, 2.241, 17.471], [4.453, 9.65, 6.892], [5.884, 9.601, 13.02], [8.537, 1.467, 6.443], [8.819, 6.989, 10.848], [3.651, 5.147, 11.76], [7.376, 3.233, 5.13], [0.946, 4.693, 7.132], [4.042, 2.359, 12.328], [5.604, 10.473, 10.612], [6.876, 3.673, 9.053], [5.668, 2.308, 6.655], [5.054, 9.308, 11.626], [1.744, 1.93, 10.344], [7.638, 4.477, 6.171], [7.557, 4.7, 10.104], [6.952, 2.117, 9.583], [7.037, 1.801, 5.915], [3.736, 7.984, 8.95], [6.456, 0.569, 13.388], [10.376, 10.282, 9.631], [4.227, 7.091, 6.544], [0.634, 2.072, 6.723], [2.06, 8.692, 7.025], [0.482, 8.662, 15.229], [3.486, 9.319, 12.079], [2.093, 8.635, 17.225], [6.487, 0.901, 15.011], [0.766, 2.515, 11.497], [10.636, 4.146, 13.463], [10.15, 5.696, 7.155], [9.401, 4.915, 14.171], [1.544, 3.213, 7.461], [5.978, 0.838, 9.302], [6.539, 0.26, 5.538], [0.088, 8.867, 8.857], [5.784, 6.479, 8.52], [7.687, 3.846, 7.669], [4.573, 2.698, 7.781], [9.331, 7.368, 12.349], [4.81, 7.048, 9.706], [0.469, 8.68, 7.275], [9.09, 5.178, 6.03], [5.49, 7.911, 10.9], [5.279, 3.87, 8.695], [3.978, 5.855, 10.37], [10.352, 9.984, 6.5], [3.21, 1.81, 11.043], [9.163, 10.194, 12.465], [9.738, 0.863, 8.63], [0.643, 4.063, 11.922], [5.798, 6.813, 6.913], [8.958, 5.548, 10.131], [4.536, 1.378, 8.737], [9.944, 0.983, 7.029], [3.575, 8.362, 7.362], [1.834, 2.503, 20.098], [6.461, 5.6, 6.084], [4.545, 3.814, 11.862], [6.073, 9.755, 6.754], [5.45, 1.672, 12.762], [9.519, 5.755, 8.649], [6.605, 8.215, 6.602], [3.15, 3.108, 7.12], [6.627, 10.364, 8.17], [1.504, 2.949, 9.049], [10.481, 7.232, 6.758], [4.989, 1.863, 22.958], [0.968, 1.646, 16.133], [1.486, 8.584, 24.348], [1.484, 9.838, 22.765], [3.075, 2.378, 13.631], [6.735, 6.0, 23.248], [4.636, 10.46, 18.61], [1.489, 7.113, 22.96], [6.735, 4.625, 24.718], [8.483, 9.84, 22.765], [10.236, 6.002, 23.248], [4.988, 3.333, 24.35], [4.83, 2.255, 20.061], [1.285, 4.293, 20.614], [1.325, 10.16, 20.413], [10.018, 0.442, 21.09], [8.486, 7.116, 22.958], [5.325, 5.147, 19.002], [3.224, 0.329, 21.057], [1.489, 4.587, 22.768], [6.344, 8.829, 20.596], [7.265, 4.876, 16.615], [1.263, 6.907, 16.024], [10.539, 7.327, 19.449], [3.258, 1.932, 18.838], [3.238, 2.185, 24.776], [3.236, 4.626, 24.726], [6.964, 0.764, 21.125], [8.546, 5.138, 20.591], [10.231, 2.187, 24.775], [3.238, 7.437, 24.776], [6.622, 5.854, 21.131], [0.439, 7.661, 12.476], [6.07, 7.148, 19.548], [1.505, 8.252, 20.415], [6.736, 9.877, 24.723], [8.487, 1.868, 22.949], [4.986, 7.115, 22.956], [8.02, 8.246, 15.775], [10.234, 0.75, 23.249], [5.266, 4.098, 20.683], [6.735, 7.434, 24.775], [10.236, 7.436, 24.774], [4.992, 9.84, 22.763], [4.983, 4.588, 22.767], [3.236, 0.751, 23.248], [10.202, 9.412, 19.072], [2.013, 10.776, 18.494], [1.485, 1.863, 22.965], [3.378, 5.746, 18.631], [4.988, 8.584, 24.348], [9.999, 1.504, 18.314], [3.236, 9.878, 24.717], [8.486, 3.334, 24.344], [5.165, 10.504, 20.51], [8.713, 5.716, 18.743], [8.486, 4.592, 22.762], [6.741, 2.184, 24.772], [8.485, 8.585, 24.349], [10.235, 4.628, 24.719], [6.738, 0.748, 23.247], [3.314, 4.933, 20.753], [7.23, 3.51, 20.303], [8.383, 6.549, 16.859], [8.391, 9.559, 20.58], [8.732, 7.642, 20.391], [1.486, 3.336, 24.352], [5.023, 9.115, 16.296], [3.237, 5.998, 23.252], [10.231, 9.878, 24.72], [2.654, 10.21, 15.21], [1.369, 5.664, 19.067], [8.834, 6.105, 13.247], [2.552, 2.962, 15.632], [3.064, 3.7, 17.881], [9.868, 5.692, 15.546], [7.72, 10.412, 18.826], [10.261, 7.35, 17.426], [4.112, 5.988, 13.047], [3.229, 6.397, 16.786], [7.067, 9.726, 16.72], [5.675, 6.665, 15.304], [8.902, 10.643, 16.259], [6.691, 3.192, 15.729], [4.628, 4.071, 15.349], [2.607, 7.424, 14.541], [0.124, 10.455, 13.131], [0.28, 10.301, 16.945], [1.765, 9.101, 13.468], [4.204, 7.473, 19.274], [3.487, 9.895, 16.904], [7.034, 7.767, 17.955], [9.824, 3.543, 20.257], [7.988, 0.744, 12.87], [8.455, 2.046, 19.326], [2.073, 4.797, 11.79], [10.382, 5.878, 21.156], [3.703, 1.45, 16.789], [8.251, 3.79, 14.445], [4.127, 6.011, 14.959]]}, "run_times": ["melt and quench of 2 cells with the learned potential PET-MAD, 64 runs (172 atoms): 2,257 to 5,533 s each on 4 vCPUs (AMD EPYC, Intel Xeon).", "r²SCAN relaxation, 128 runs (172 atoms): 308 to 2,374 s each on 16 vCPUs (AMD EPYC, Intel Xeon).", "HSE06 single point, 4 runs (172 atoms): 555 to 691 s each on 16 vCPUs (AMD EPYC)."]}